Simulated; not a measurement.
{"material": "amorphous Al₆₇Si₂₅Sr₈ oxide", "family": "silicate glasses and oxynitrides", "design": {"base": "Al", "second": "Si", "second_percent": 25, "third": "Sr", "third_percent": 8, "fourth": null, "fourth_percent": 0, "nitrogen": 0}, "nominal_atomic_percent": {"Al": 25.92, "O": 61.32, "Si": 9.67, "Sr": 3.09}, "method": "One cell of this glass, which learned potentials quenched from the melt and DFT then relaxed. One cell's values scatter about the glass's. Springs kept the hot anions from pairing. So fast a quench leaves more disorder than a real glass has, and the composition may really crystallise or unmix. VASP then calculated the cells in r²SCAN+rVV10 at one k-point, without spin. A cell counts as relaxed if no force is over 0.15 eV/Å. A learned potential proposes how the ions follow a strain or a field, and directions in which it slides are pinned. That can leave one cell's modulus a fifth too high. The moduli are Voigt's averages, an upper bound. Neighbours are counted within 1.32 times the cation's usual distance to its three nearest anions, and their means are over the cations. The mean bond length averages each kind of bond's median. The formation energy is from the elements' crystals and molecules, whose runs had their own cutoff and k-meshes, with no correction. The electrons' responses are plain r²SCAN's. The spectrum is of independent electrons on a finer mesh, with the empty bands raised by HSE06's shift. Tauc's line is fitted where α is 30,000 to 200,000 per cm, and no gap is given where it ends well below the cells' lowest transitions. The index is at 633 nm, from ε∞ in a finite field, with that spectrum's dispersion.", "check_against_measurements": {"summary": "Against measurements on dense films and bulk glasses of oxides and oxynitrides, this method's mean error, and its root-mean-square error in a change, were: density 1% low and 5% (45 cases); Young's modulus 18% low and 21% (29 cases); index 1% high and 3% (34 cases); dielectric constant κ 3% low and 37% (76 cases); Tauc gap 13% low and 23% (31 cases, and 1 with no value). Over amorphous materials of all sorts, they were 1% high and 2% for 50 bond lengths, and 1% high and 13% for 53 coordination numbers. No formation energy or thermal conductivity was compared.", "properties": {"density": {"bar": "met", "least_change_taken_as_resolved": "12%"}, "Young's modulus": {"bar": "missed, with an error in a change of 21% (23% among films), against a bar of 11% and 64% for predicting no change", "least_change_taken_as_resolved": "26%"}, "refractive index": {"bar": "missed, with an error in a change of 4.1% among films, against a bar of 3.5% and 19% for predicting no change", "least_change_taken_as_resolved": "7%"}, "dielectric constant κ": {"bar": "missed, with an error in a change of 37% (45% among films), against a bar of 15% and 90% for predicting no change", "least_change_taken_as_resolved": "57%"}, "Tauc gap": {"bar": "missed, with an error in a change of 23%, against a bar of 9% and 39% for predicting no change", "least_change_taken_as_resolved": "26%"}, "mean bond length": {"bar": "missed, with an error in a change of 2.7% among films, against a bar of 2% and 22% for predicting no change", "least_change_taken_as_resolved": "4%"}, "mean coordination number": {"bar": "missed, with an error in a change of 13% (15% among films), against a bar of 10% and 69% for predicting no change", "least_change_taken_as_resolved": "17%"}}}, "atoms_in_the_cell": {"Al": 26, "O": 62, "Si": 10, "Sr": 3}, "density_g_per_cm3": 2.993, "youngs_modulus_gpa": 115.848, "mean_coordination": 4.667, "mean_bond_length_angstrom": 1.871, "formation_energy_ev_per_atom": -3.136, "static_dielectric_constant": 6.797, "refractive_index": 1.62, "tauc_gap_ev": 5.719, "bulk_modulus_gpa": 77.88, "shear_modulus_gpa": 46.262, "electronic_dielectric_constant": 2.586, "hse06_gap_between_levels_at_gamma_ev": 5.185, "failures": [], "structure_from_the_learned_potential": {"cubic_cell_side_angstrom": 10.784, "positions_angstrom": {"Al": [[6.013, 9.101, 8.142], [4.503, 4.824, 3.317], [5.366, 2.165, 1.637], [7.888, 10.073, 4.023], [0.495, 1.062, 1.737], [7.438, 4.014, 2.916], [4.337, 1.641, 4.15], [8.593, 3.534, 5.862], [10.22, 1.551, 4.678], [7.02, 3.357, 8.685], [5.526, 9.914, 2.745], [3.529, 7.93, 2.221], [6.013, 6.684, 1.962], [8.277, 1.108, 2.161], [10.432, 8.798, 0.842], [3.176, 5.295, 5.676], [0.695, 3.985, 7.067], [7.311, 6.375, 9.865], [0.569, 10.197, 7.441], [8.934, 10.093, 9.122], [2.929, 8.084, 7.113], [3.078, 0.244, 8.862], [4.97, 7.931, 10.67], [4.913, 4.757, 10.282], [10.302, 4.615, 3.507], [2.459, 5.358, 8.699]], "O": [[2.085, 4.228, 10.088], [6.98, 3.849, 6.967], [0.487, 5.585, 8.267], [6.644, 4.676, 9.801], [9.152, 2.006, 6.594], [4.277, 3.357, 0.506], [2.772, 4.987, 3.942], [5.976, 1.065, 0.323], [0.636, 1.232, 3.453], [2.354, 4.605, 7.023], [5.049, 6.249, 0.421], [1.069, 2.76, 5.8], [4.508, 6.617, 2.988], [0.691, 7.759, 10.636], [4.545, 8.751, 7.259], [4.919, 0.792, 2.705], [8.837, 5.146, 2.608], [6.216, 7.813, 9.43], [9.636, 3.285, 4.374], [4.774, 10.411, 9.14], [5.303, 2.186, 5.54], [7.242, 3.866, 4.666], [0.39, 5.833, 4.42], [3.267, 8.278, 0.278], [4.912, 4.822, 5.283], [9.674, 1.703, 1.283], [7.169, 10.482, 8.913], [0.592, 10.09, 1.56], [2.937, 0.967, 4.937], [8.737, 6.064, 8.92], [4.46, 3.082, 3.095], [8.959, 9.105, 5.024], [7.432, 10.33, 2.28], [6.218, 9.794, 4.399], [9.81, 7.683, 2.104], [1.527, 8.972, 6.638], [4.181, 5.142, 8.81], [1.915, 9.732, 9.24], [9.713, 4.581, 6.738], [7.652, 6.612, 0.808], [3.237, 6.969, 5.833], [0.738, 4.782, 2.222], [3.165, 1.697, 9.715], [8.606, 2.747, 9.091], [7.14, 2.507, 2.125], [3.803, 9.285, 3.228], [10.153, 0.565, 8.661], [7.252, 8.497, 6.989], [8.736, 0.856, 3.951], [2.535, 7.251, 8.745], [6.081, 4.92, 2.413], [1.607, 2.237, 0.911], [2.116, 0.722, 7.45], [9.662, 9.328, 7.629], [9.462, 7.035, 6.579], [9.171, 9.314, 10.575], [1.948, 7.251, 2.64], [0.274, 2.908, 8.387], [0.362, 0.374, 5.831], [5.902, 2.06, 8.693], [7.3, 7.202, 3.187], [5.484, 8.478, 1.488]], "Si": [[2.735, 2.852, 10.707], [1.519, 5.832, 3.236], [1.769, 1.313, 5.963], [9.787, 5.945, 7.713], [9.724, 2.049, 8.148], [5.953, 3.612, 5.689], [5.963, 0.725, 9.563], [8.516, 6.804, 2.205], [2.012, 8.26, 9.958], [8.798, 8.505, 6.496]], "Sr": [[1.416, 9.561, 3.989], [5.503, 7.738, 5.183], [10.523, 3.839, 0.005]]}}, "structure_relaxed_by_dft": {"cubic_cell_side_angstrom": 10.746, "positions_angstrom": {"Al": [[5.996, 9.067, 8.096], [4.49, 4.803, 3.296], [5.352, 2.16, 1.628], [7.857, 10.045, 4.013], [0.504, 1.056, 1.737], [7.417, 4.001, 2.904], [4.329, 1.609, 4.132], [8.561, 3.521, 5.842], [10.174, 1.545, 4.678], [6.984, 3.348, 8.666], [5.505, 9.874, 2.744], [3.516, 7.911, 2.21], [5.989, 6.666, 1.95], [8.247, 1.1, 2.146], [10.391, 8.765, 0.841], [3.162, 5.261, 5.649], [0.7, 3.964, 7.036], [7.301, 6.369, 9.831], [0.569, 10.158, 7.437], [8.894, 10.052, 9.094], [2.914, 8.055, 7.082], [3.062, 0.247, 8.836], [4.955, 7.937, 10.626], [4.899, 4.757, 10.25], [10.268, 4.596, 3.494], [2.456, 5.338, 8.661]], "O": [[2.079, 4.233, 10.065], [6.961, 3.849, 6.95], [0.516, 5.572, 8.218], [6.632, 4.669, 9.783], [9.121, 1.992, 6.569], [4.27, 3.36, 0.51], [2.764, 4.96, 3.917], [5.971, 1.079, 0.311], [0.626, 1.215, 3.454], [2.366, 4.553, 6.997], [5.018, 6.252, 0.413], [1.053, 2.743, 5.767], [4.486, 6.593, 2.975], [0.671, 7.713, 10.591], [4.519, 8.73, 7.227], [4.896, 0.78, 2.672], [8.805, 5.134, 2.6], [6.208, 7.797, 9.395], [9.597, 3.275, 4.355], [4.747, 10.36, 9.131], [5.292, 2.162, 5.525], [7.213, 3.845, 4.649], [0.394, 5.811, 4.411], [3.248, 8.275, 0.276], [4.892, 4.804, 5.259], [9.647, 1.691, 1.272], [7.141, 10.451, 8.86], [0.6, 10.05, 1.543], [2.93, 0.944, 4.915], [8.729, 6.054, 8.896], [4.459, 3.062, 3.09], [8.951, 9.079, 4.989], [7.408, 10.285, 2.272], [6.193, 9.772, 4.402], [9.787, 7.666, 2.116], [1.506, 8.929, 6.617], [4.184, 5.119, 8.76], [1.882, 9.704, 9.202], [9.682, 4.561, 6.719], [7.626, 6.603, 0.811], [3.207, 6.933, 5.811], [0.732, 4.767, 2.201], [3.159, 1.699, 9.684], [8.563, 2.725, 9.071], [7.121, 2.499, 2.111], [3.788, 9.248, 3.244], [10.122, 0.555, 8.649], [7.224, 8.457, 6.942], [8.69, 0.868, 3.94], [2.536, 7.227, 8.713], [6.061, 4.904, 2.39], [1.609, 2.233, 0.925], [2.114, 0.717, 7.424], [9.624, 9.288, 7.613], [9.444, 7.009, 6.536], [9.116, 9.259, 10.543], [1.936, 7.231, 2.616], [0.276, 2.9, 8.365], [0.347, 0.363, 5.824], [5.859, 2.055, 8.635], [7.266, 7.181, 3.193], [5.46, 8.46, 1.49]], "Si": [[2.728, 2.853, 10.679], [1.518, 5.813, 3.217], [1.759, 1.295, 5.933], [9.771, 5.931, 7.681], [9.689, 2.036, 8.129], [5.93, 3.595, 5.677], [5.937, 0.725, 9.517], [8.487, 6.792, 2.212], [1.995, 8.229, 9.923], [8.773, 8.476, 6.459]], "Sr": [[1.38, 9.495, 3.993], [5.465, 7.706, 5.157], [10.469, 3.826, 0.016]]}}, "run_times": ["melt and quench on the learned potential PET-MAD-S 1.6 (with VASP's single points, to correct its pressure), 6 runs (98 to 101 atoms): 5,536 to 7,536 s each on 4 vCPUs (AMD EPYC).", "r²SCAN+rVV10 relaxation in VASP, 6 runs (98 to 101 atoms): 300 to 922 s each on 16 vCPUs (AMD EPYC).", "r²SCAN response to a field in VASP, 4 runs (98 to 101 atoms): 834 to 2,127 s each on 16 vCPUs (AMD EPYC).", "r²SCAN+rVV10 force constants in VASP, 4 runs (98 to 101 atoms): 456 to 919 s each on 16 vCPUs (AMD EPYC, Intel Xeon).", "r²SCAN+rVV10 elastic constants in VASP, 6 runs (98 to 101 atoms): 805 to 1,808 s each on 16 vCPUs (AMD EPYC).", "HSE06 levels in VASP, 4 runs (98 to 101 atoms): 136 to 271 s each on 16 vCPUs (AMD EPYC).", "r²SCAN optical spectrum in VASP, 4 runs (98 to 101 atoms): 567 to 801 s each on 16 vCPUs (AMD EPYC)."]}